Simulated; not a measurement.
{"formula": "PuH2CP2O6", "space_group": "C2/m", "property": "magnetic ground state among collinear orders", "method": {"name": "r²SCAN", "program": "dft", "known_error": "On compounds of Ce, Yb and the actinides in our tests, it told rightly whether a magnet has a net moment or is an antiferromagnet in 29 of 41, and gave moments to 30 of 43 that have no magnetic order."}, "notes": ["The moments are spins alone, and a site's is that within a sphere whose radius is about 0.4 of its atom's shortest bond.", "The values with spin–orbit coupling rest on a further run, with no atom moved and the spins started along c. All the others leave it out.", "A partly filled 5f shell has several states in r²SCAN, and a calculation can end in one that is up to 0.1 eV per atom above the lowest, with another gap and another ranking of the magnetic orders.", "The moments on plutonium are the spins alone, without the orbital moment, which opposes the spin and is usually as large or larger. The real moments on plutonium, and their order, may be quite different, or they may vanish.", "r²SCAN puts the filled 5f levels of plutonium too high and the empty ones too low, so the real gap may be much wider than r²SCAN's, as it was by 1.5 to 2 eV in our tests of three dioxides."], "caution": "Some of these results are doubtful; see the notes after them.", "structure": {"cell": {"a": 8.258, "b": 13.754, "c": 5.399, "beta": 113.79}, "sites": [["Pu", "4g", 0, 0.2305, 0], ["H", "4i", 0.0942, 0, 0.7581], ["H", "4i", 0.3181, 0, 0.9844], ["C", "4i", 0.2296, 0, 0.7691], ["P", "8j", 0.2429, 0.3846, 0.3641], ["O", "8j", 0.0482, 0.3602, 0.2862], ["O", "8j", 0.1434, 0.12, 0.3329], ["O", "8j", 0.2015, 0.1922, 0.7982]], "relaxed_in": "r²SCAN", "starting_structure": "a calculated one from the Materials Project"}, "values": {"magnetic_order": "ferromagnetic", "kind_of_order_is_decided_in_this_method": false, "net_moment_μB_per_formula_unit": 4.0, "magnetisation_T": 0.33, "site_moments_μB": {"Pu": 3.62}, "with_spin_orbit": {"sizes_of_spin_moments_μB": {"Pu": 3.46}, "net_spin_moment_μB_per_formula_unit": 3.85}, "without_it_on_the_same_k_points": {"sizes_of_spin_moments_μB": {"Pu": 3.62}, "net_spin_moment_μB_per_formula_unit": 4.0}, "list_of_orders_from_another_structure_or_filling": [{"order": "spins opposed in half of the Pu–Pu pairs at 4.19 Å, all at 5.43 Å and all at 6.33 Å", "energy_meV_per_magnetic_atom": -66}, {"order": "spins opposed in half of the Pu–Pu pairs at 4.19 Å, none at 5.43 Å and all at 6.33 Å", "energy_meV_per_magnetic_atom": -66}, {"order": "spins opposed in half of the Pu–Pu pairs at 4.19 Å, all at 5.43 Å and none at 6.33 Å", "energy_meV_per_magnetic_atom": -66}, {"order": "spins opposed in half of the Pu–Pu pairs at 4.19 Å, none at 5.43 Å and none at 6.33 Å", "energy_meV_per_magnetic_atom": -66}, {"order": "spins opposed in all of the Pu–Pu pairs at 4.19 Å, all at 5.43 Å and none at 6.33 Å", "energy_meV_per_magnetic_atom": -1.0}, {"order": "parallel spins", "energy_meV_per_magnetic_atom": 0}]}, "ground_state": {"method": "r²SCAN", "program": "dft", "energy_above_hull_meV_per_atom": 67}, "notes_on_the_results": {"notes": ["By their coarse meshes of k-points, the list's energies can be several meV off.", "The magnetic order is undecided, since the lowest states are too close to rank with confidence. One of them has opposed spins and no net moment, and the values are for another.", "This is the lowest state found from 12 collinear starts. The list's distances and energies, per Pu, are from rougher runs with fewer k-points, on the structure to which parallel spins first relaxed. With the two compared states relaxed and with the full k-points, the best other state lies 0.1 meV per Pu higher. The gap depends on the order: in r²SCAN and on the same k-points, another state, with opposed spins and no net moment, has a gap that is 0.13 eV wider. The list leaves out further states, from −1.0 up.", "Parallel spins gain 81 meV per Pu by a distortion that changes the crystal's symmetry, to which an opposed order led, and the comparison allows for that. Much of that gain may come from another filling of the f orbitals, and not from the atoms' moves.", "A distortion to a lower symmetry strains the crystal by up to 1.0% and shifts atoms by up to 0.06 Å, which is averaged out in the structure that is given. Before that averaging, Pu has 8 O at 2.28 to 2.51 Å.", "The list is from before parallel spins gained 81 meV per Pu, so its differences hold much of that gain, and aren't couplings of the spins."]}}